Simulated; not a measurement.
{"step": "BN* → B* + N*", "face": "PtSi(011)", "about": "Part of a survey of atoms and small clusters of C, B, Si and P, some with N or O, which a precursor or co-reactant might leave in the thermal atomic layer deposition of PtSi on itself. The slab was cut from the crystal at rev-vdW-DF2's lattice (a = 5.657, b = 3.626, c = 5.967 Å), and is 8.2 Å thick, with its lowest 50% of atoms held and Si outermost. In rev-vdW-DF2 it had the lowest surface energy of 37 endings of 9 low-index faces that aren't polar, each in its smallest cell, at chemical potentials midway between those of the film's equilibria with its two neighbouring solids. In rev-vdW-DF2's tests of this slab with Cl, CO and an adatom, a finer k-mesh than the energies' moved an energy of adsorption by up to 0.02 eV (1.4%), and more held layers by 0.11 eV (9.7%), where the percentages are of those energies' mean size.", "method": "Plane-wave PAW DFT in our DFT code. rev-vdW-DF2 made the structures and vibrations, from starts that learned potentials proposed, and r²SCAN+rVV10, optB88-vdW and RPBE are single points on those structures. optB88-vdW is close kin to rev-vdW-DF2, so their agreement shows little, and RPBE has no dispersion, so it binds large fragments too weakly. A star marks what is adsorbed. Each fragment is alone in its cell on a clean face, where a film that grows is crowded and rough. Energies are electronic, with no zero-point energy unless they say so. The slab is Pt48Si48, with its lowest 48 atoms held, in a cell of 1.58 nm² by 22.5 Å, with a dipole correction. Its k-mesh is 2×2 shifted for structures and 2×2 shifted for energies, which are extrapolated from a Gaussian smearing of 0.2 eV. Each energy had a search for lower electronic states. rev-vdW-DF2's also tested for a magnet, and the other methods have spin only where it found one. Wavenumbers are with the slab held still, so by the reduced mass the stretch of a bond to one of its atoms is too low, by up to about half where that atom is much the lighter. Reactants and products are each at their lowest found, and apart, from runs that aren't among those timed here. Atoms count as bonded within 1.22 times the sum of their covalent radii plus 0.1 Å, and hollows of different stacking aren't told apart.", "search": "The learned potential PET-MAD began 18 scans and 40 guesses with the bonds half made, and refined the lowest, which it also tried at 24 other places. Another learned potential climbed from 32 copies of the lowest tops. A second search began from a low pose of BN* that DFT had relaxed, and DFT also tried pulling that apart. DFT tried 1 of the lowest paths, and a lower one may exist. Moves between sites and conformers are taken to be faster than the step. One calculator jumped between all these structures, which is the likely cause of any warning on its trajectory's energy.", "known_errors": ["Against 15 barriers of small molecules on Ru, Rh, Ir and NiAl, derived from measurements (three are those of functionals that match molecular beams, one of them RPBE), the mean absolute error was 0.41 eV (46% of the mean size) in rev-vdW-DF2, 0.50 (55%) in r²SCAN+rVV10, 0.35 (39%) in optB88-vdW and 0.16 (18%) in RPBE. On average rev-vdW-DF2 put the 7 from the gas 0.56 eV (77%) too low, the 5 splittings on the surface 0.29 eV (31%) too low and the 3 recombinations 0.28 eV (22%) too high. In rev-vdW-DF2, 29 differences between them of over 0.2 eV (0.87 on average) were 58% off, and 86% had the right sign. So rev-vdW-DF2 missed our pass mark (0.2 eV and 25%, with differences under 50% off and 85% right in sign). RPBE met it. Trends between faces are barely tested. No measured case had a halogen, a precursor or a large ligand, or was on Mo or a silicide.", "No measured case had B, Si, P, a bare cluster or a C–C scission, and the error in an energy of formation grows with each atom.", "A random 162 steps were searched again on PET-MAD alone, about three times as hard and from another seed. In rev-vdW-DF2 its top was over 0.1 eV lower (about 14% of a typical barrier) in 24, and that much higher in 11. Only 10 of the lower ones were converged saddles that lead to the products, and those were at most 0.5 eV lower.", "As a test of the program alone, VASP made r²SCAN+rVV10 single points on the same structures for 1099 steps of smaller fragments without spin. Its barriers differed from our DFT code's by a mean 0.004 eV (0.6% of their mean size), and by at most 0.03."], "outcome": "The top is a saddle that was converged on DFT's forces, with a negative curvature along its mode. DFT relaxations from its two sides gave the structures before and after it. Those could stop at 0.05 eV/Å, so either may be a shelf and no true minimum.", "top_above_the_reactants_eV": {"rev-vdW-DF2": 2.75, "r²SCAN+rVV10": 2.75, "optB88-vdW": 2.61, "RPBE": 2.72, "range": "0.14 eV, 5% of their mean size (0.14 eV without RPBE)"}, "reaction_energy_eV": {"rev-vdW-DF2": 2.31, "r²SCAN+rVV10": 2.13, "optB88-vdW": 2.31, "RPBE": 2.18, "range": "0.18 eV, 8% of their mean size (0.18 eV without RPBE)", "signs": "agree"}, "rates": {"about": "By transition-state theory, at kT/h over the highest in free energy of the top and the two sides, with no tunnelling, diffusion or count of equivalent paths. Where two fragments meet, a constant is per site, and is to be multiplied by both coverages. The adsorbate's atoms vibrate harmonically on a rigid slab, with imaginary modes and those under 50 cm⁻¹ raised to that, which understates the entropy of what is loosely bound.", "°C": [200, 300, 400], "forward": {"rev-vdW-DF2_zero_point_change_to_the_top_eV": -0.05, "rev-vdW-DF2_prefactor_over_the_top_at_300_°C_per_s": "4.8e+12", "log10_rate_constant_per_s": {"rev-vdW-DF2": [-16.2, -11.1, -7.5], "r²SCAN+rVV10": [-16.1, -11.1, -7.5], "optB88-vdW": [-14.6, -9.8, -6.5], "RPBE": [-15.8, -10.8, -7.3], "range": [1.6, 1.3, 1.0], "range_without_RPBE": [1.6, 1.3, 1.0]}}, "backward": {"rev-vdW-DF2_zero_point_change_to_the_top_eV": -0.02, "rev-vdW-DF2_prefactor_over_the_top_at_300_°C_per_s": "5.2e+12", "log10_rate_constant_per_s": {"rev-vdW-DF2": [8.3, 9.1, 9.6], "r²SCAN+rVV10": [6.3, 7.4, 8.2], "optB88-vdW": [9.8, 10.3, 10.7], "RPBE": [7.2, 8.2, 8.9], "range": [3.5, 2.9, 2.5], "range_without_RPBE": [3.5, 2.9, 2.5]}}}, "in_rev-vdW-DF2": {"apart": {"BN*": "B to 1 Pt and 1 Si; N to 1 Si", "B*": "B to 2 Pt and 2 Si", "N*": "N to 2 Si"}, "along_the_path": {"before": {"eV_against_the_top_on_the_structures_mesh": -1.23, "parting_B1–N2_Å": 1.42, "bonded": "B to 1 Pt and 3 Si; N to 2 Si"}, "top": {"eV_against_the_top_on_the_structures_mesh": 0.0, "parting_B1–N2_Å": 2.19, "bonded": "B to 2 Pt and 2 Si; N to 2 Si"}, "after": {"eV_against_the_top_on_the_structures_mesh": -0.72, "parting_B1–N2_Å": 3.11, "bonded": "B to 2 Pt and 2 Si; N to 1 Pt and 2 Si"}}, "at_the_top": {"bonds_to_the_slab_Å": {"B1–Si(s)": [1.93, 1.94], "B1–Pt(s)": [2.21, 2.55], "N2–Si(s)": [1.72, 1.75]}, "bader_charge_e": -2.59, "bader_charges_e": {"B1": -0.82, "N2": -1.77}, "work_function_eV": {"clean": 5.07, "with_it": 5.13}, "d_band_centre_of_the_bonded_atoms_when_clean_eV": -3.4, "largest_move_of_a_slab_atom_Å": 1.53, "wavenumbers_cm-1": "255i 194 363 463 716 811", "structure_Å": "B1 0.00 0.00 0.66; N2 2.10 0.51 1.03; Pt(s) -0.64 0.77 -1.31; Pt(s) 1.36 -1.30 -1.06; Si(s) -0.86 -1.59 0.00; Si(s) 0.87 1.71 0.98; Si(s) 3.09 0.20 -0.37"}}, "notes_on_the_results": {"doubts": ["N* moves an atom of the slab by 1.58 Å, so it doesn't simply lie on the face as that was cut.", "The top moves an atom of the slab by 1.53 Å, so it doesn't simply lie on the face as that was cut.", "The minimum just after the top lies 0.27 eV below the products apart, so the way back from there is that much higher."]}, "run_times": ["a search for a fragment's poses with the learned potential PET-MAD (98 atoms): 148 s on 16 vCPUs (AMD EPYC).", "a search for a step's saddles with the learned potential PET-MAD, 2 runs (98 atoms): 577 to 1,638 s each on 16 vCPUs (AMD EPYC).", "rev-vdW-DF2 search for a saddle and its ends in our DFT code, with the learned potential PET-MAD choosing the steps, 3 runs (98 atoms): 603 to 5,008 s each on 16 vCPUs (AMD EPYC, Intel Xeon).", "rev-vdW-DF2 relaxation of a slab in our DFT code (96 atoms): 43 s on 16 vCPUs (AMD EPYC).", "rev-vdW-DF2 single point on a slab in our DFT code, with a search for lower electronic states, 3 runs (96 to 98 atoms): 43 to 395 s each on 16 vCPUs (AMD EPYC).", "r²SCAN+rVV10 single point on a slab in our DFT code, with a search for lower electronic states, 2 runs (96 to 98 atoms): 191 to 204 s each on 16 vCPUs (AMD EPYC).", "optB88-vdW single point on a slab in our DFT code, with a search for lower electronic states, 2 runs (96 to 98 atoms): 54 to 78 s each on 16 vCPUs (AMD EPYC, Intel Xeon).", "RPBE single point on a slab in our DFT code, with a search for lower electronic states, 2 runs (96 to 98 atoms): 32 to 36 s each on 16 vCPUs (AMD EPYC).", "searches for saddles and their ends with a learned potential, and not DFT (98 atoms): 21 s on one shared H100.", "rev-vdW-DF2 force constants of an adsorbate by finite differences in our DFT code (98 atoms): 302 s on 16 vCPUs (Intel Xeon)."]}